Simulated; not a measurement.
{"formula": "Sc2NiCu6", "space_group": "C2/m", "property": "plasma frequency and Fermi velocity", "method": {"name": "r²SCAN", "program": "The DFT code and BoltzTraP2 26.3.1", "known_error": "In our tests on 28 metals, its plasma frequencies missed the measured ones by 13% in the median and were mostly too high, most of all in the magnets Fe and FeSn, at 1.7 and 2.6 times the measured."}, "notes": ["BoltzTraP2 interpolated the bands from 1241 irreducible k-points. The sums over the Fermi surface are at 300 K, without spin–orbit coupling. The plasma frequency is Drude's, unscreened. All electrons are taken to have one mean free path λ, which isn't calculated. Correlations that make electrons heavier are left out."], "structure": {"cell": {"a": 11.708, "b": 3.636, "c": 6.027, "beta": 110.13}, "sites": [["Sc", "4i", 0.4408, 0, 0.6856], ["Ni", "2a", 0, 0, 0], ["Cu", "4i", 0.1163, 0, 0.6803], ["Cu", "4i", 0.2286, 0, 0.3207], ["Cu", "4i", 0.3276, 0, 0.0033]], "relaxed_in": "r²SCAN", "starting_structure": "a calculated one from the Alexandria database"}, "values": {"plasma_frequency_eV": 4.19, "rms_fermi_velocity_1e5_m_per_s": 4.9, "resistivity_times_mean_free_path_1e-16_ohm_m2": 14.7, "lowest_plasma_frequency_eV": 3.6, "highest_plasma_frequency_eV": 4.74, "resistivity_times_mean_free_path_along_best_axis_1e-16_ohm_m2": 11.8, "resistivity_times_mean_free_path_along_worst_axis_1e-16_ohm_m2": 18.6}, "ground_state": {"method": "r²SCAN", "program": "dft", "energy_above_hull_meV_per_atom": 101, "magnetic_order": "none"}, "notes_on_the_results": {"notes": ["The plasma frequency is 4.74 eV along b, 4.15 at 22° from [10−1] and 3.60 at 15° from [101], with a root mean square of 4.19. On their own k-mesh, these sums have 0.37 states per eV and atom at the Fermi level.", "The resistivity times λ is 11.8 × 10⁻¹⁶ Ω m² along b, 15.4 at 23° from [10−1] and 18.6 at 15° from [101], with a harmonic mean of 14.7."]}, "run_times": {"this_property": ["r²SCAN single point with band energies, 6 runs (9 atoms, 432 k-points): from 14 s (bands at 621 k-points) to 25 s (bands at 468 k-points) on 16 vCPUs, summing to 1.9 min.", "BoltzTraP2, band interpolation and Boltzmann transport, 3 runs (9 atoms, 5 bands): from 7 s (180 irreducible k-points) to 15 s (1,241 irreducible k-points) on 4 vCPUs (AMD EPYC), summing to 31 s.", "Together these used 33 vCPU-minutes."]}}